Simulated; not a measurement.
{"material": "amorphous Zr₂Al₂O₇", "defect": "La in place of Zr", "method": "These results are calculated by density functional theory, in the hybrid HSE06 unless a key names another functional. The film is modelled by 6 periodic cells, with no surface, which were chosen from 8 for a low energy and a wide gap. First the learned potential PET-MAD-S 1.6 quenched them from the melt at about 60 K/ps, with springs to keep hot anions from pairing. r²SCAN then aged each by keeping whichever of over 100 local disturbances lowered it, and r²SCAN+rVV10 relaxed it to zero stress. Plain r²SCAN then relaxed its atoms once more. Each site is a random Zr atom of a cell. The film only relaxes about the defect, and isn't melted or annealed with it, so an impurity that was there during growth may be bonded otherwise. Our plane-wave PAW DFT code relaxed each charge at fixed volume and spin, first in r²SCAN (500 eV) from distorted starts and from the neighbouring charges' structures, and then in HSE06 (450 eV) from the best of those, at Γ. Spin–orbit coupling and zero-point motion are left out. Charged cells have Kumagai and Oba's correction, and vertical levels that of Gake et al., both in our own code, with the film's dielectric constants from perturbation theory in r²SCAN, at Γ in one to three of its cells.", "known_error": "In our tests, mostly on vacancies, H and main-group guests in oxides and nitrides, a site's thermodynamic level in HSE06 moved by 0.05 eV in VASP at the same structures (root mean square), by 0.2 in a cell four times as large, and by 0.2 with 60% more starts, which moved a mean of six sites by 0.1. Most hardly moved, and a few by 1 eV or more. Those starts moved HSE06's vertical levels by 0.4 eV, and formation energies in both HSE06 and r²SCAN by 0.2, apart from two sites in Si₃N₄. Where we compared them, HSE06's gaps of such cells lay from about 1.5 eV under measured ones (SiO₂ and AlN) to about 1 over (Nb₂O₅), so whether a level near an edge is in a real film's gap isn't settled.", "check_against_measurements": "In HSE06, eleven vertical levels in amorphous oxides were 0.9 eV from measured absorption, photoemission and detrapping energies (root mean square), which misses our bar of 0.6, though an absorption also has the attraction that these leave out. The error in a change was 1.2 eV, against 2.1 for predicting none. HSE06's thermodynamic levels in two silicate glasses failed against redox potentials in melts: under 80% of pairs were in order, and changes were worse than predicting none. A melt compensates each charge and these cells don't, and the errors follow the defect's charge, by about 1 eV for each unit.", "definitions": "A level is the Fermi level at which two relaxed charges are equal in energy, whatever barrier lies between them. A vertical level keeps the atoms of its first charge, and has no attraction between electron and hole. Each method's edges are its own highest filled and lowest empty levels of the same cell with nothing added. They can be tail states, and they and the film's own traps can lie on the miscoordinated atoms that a fast quench leaves. U is the level at which a charge gains an electron less that at which it loses one. It is given only at sites where every carrier is on or beside the defect, and the spin on the La changes in both steps with no bond between anions made or broken, so its mean needn't be the difference of the mean levels. A carrier counts as spread if under about half of it lies in a sphere of 15 atoms' volume. So small a cell can't hold a shallow, hydrogen-like state. A state with no unpaired electron is spin-restricted. Each method has its own state of each charge, which is the lowest that it found, except that one with a spread carrier has to be 0.7 eV lower to count, and one with a carrier trapped elsewhere 0.5 eV. Charges that weren't tried can be lower, as the film itself can trap further carriers. A bond is any contact within 0.45 Å of the covalent radii's sum that no third atom bridges at over 80°. Formation energies have the Fermi level at the method's own valence edge, and exchange atoms with double hcp La and ω-Zr. They leave out what the glass itself gained, where undoing the defect shows a gain. If the La held all the change, its formal valence would be the charge plus 4. An atom's spin or share is that in its Voronoi cell.", "charges_tried": ["0", "−1"], "site": "4 of 6", "place_angstrom": [0.79, 5.48, 7.75], "bonds_of_the_Zr_that_was_there_in_r2scan": "O at 2.06, O at 2.07, O at 2.10, O at 2.15, O at 2.20, O at 2.26, O at 2.35 Å", "the_host_cells_atoms_by_number_of_bonds_in_r2scan": {"Al": {"4": 10, "5": 8, "6": 2}, "O": {"2": 2, "3": 54, "4": 13, "5": 1}, "Zr": {"5": 1, "6": 8, "7": 10, "8": 1}}, "structure_before_relaxing_made_from_the_r2scan_host": {"lattice_angstrom": [[10.825, 0.363, -0.146], [0.36, 10.8, 0.11], [-0.147, 0.114, 10.931]], "positions_angstrom": {"Al1": [8.62, 1.6, 8.9], "Al2": [7.58, 10.21, 0.3], "Al3": [9.9, 3.07, 6.56], "Al4": [7.28, 7.01, 9.49], "Al5": [2.55, 7.29, 1.94], "Al6": [4.23, 2.61, 1.33], "Al7": [7.4, 5.77, 1.21], "Al8": [0.47, 0.32, 7.69], "Al9": [0.63, 0.97, 4.49], "Al10": [3.41, 1.1, 4.15], "Al11": [5.43, 6.5, 3.53], "Al12": [4.3, 4.5, 7.26], "Al13": [2.96, 9.18, 3.81], "Al14": [6.0, 3.12, 3.83], "Al15": [-0.04, 1.85, 0.77], "Al16": [7.26, 8.46, 2.86], "Al17": [5.66, 9.37, 5.38], "Al18": [8.4, 4.58, 8.65], "Al19": [2.14, 2.72, 6.81], "Al20": [8.94, 8.15, 7.1], "O21": [10.21, 2.54, 4.97], "O22": [6.53, 9.32, 1.5], "O23": [3.67, 8.76, 9.24], "O24": [0.43, 10.71, 1.55], "O25": [4.21, 10.71, 0.08], "O26": [4.81, 0.51, 8.17], "O27": [4.79, 2.16, 4.75], "O28": [2.15, 1.82, 5.27], "O29": [8.53, 4.0, 7.0], "O30": [3.69, 6.69, 3.3], "O31": [4.61, 6.11, 6.29], "O32": [0.76, 6.1, 5.64], "O33": [2.18, 10.78, 3.63], "O34": [6.29, 4.76, 0.22], "O35": [-0.23, 4.74, 3.29], "O36": [3.4, 4.2, 1.33], "O37": [8.05, 9.9, 3.7], "O38": [4.32, 10.17, 4.61], "O39": [8.63, 4.89, 4.64], "O40": [10.26, 11.22, 3.91], "O41": [4.17, 5.38, 8.77], "O42": [3.5, 7.03, 0.4], "O43": [6.34, 9.62, 10.0], "O44": [1.32, 6.0, 1.52], "O45": [7.97, 8.26, 8.53], "O46": [9.11, 2.29, 1.45], "O47": [7.23, 1.41, 7.67], "O48": [8.36, 7.0, 5.92], "O49": [5.66, 8.69, 7.03], "O50": [9.15, 9.68, 1.04], "O51": [2.59, 8.17, 5.22], "O52": [3.8, 2.76, 7.63], "O53": [1.46, 5.86, 9.66], "O54": [1.82, 1.6, 0.18], "O55": [6.36, 6.85, 2.08], "O56": [3.65, 8.99, 2.11], "O57": [10.57, 7.65, 7.48], "O58": [10.7, 8.15, 10.39], "O59": [1.82, 1.35, 8.07], "O60": [0.53, 3.49, 7.22], "O61": [8.59, 10.71, 9.57], "O62": [8.31, 6.47, 10.85], "O63": [1.35, 8.34, 2.83], "O64": [5.57, 7.18, 9.95], "O65": [4.28, 2.88, 10.47], "O66": [8.04, 4.44, 2.07], "O67": [5.87, 3.84, 6.74], "O68": [10.41, 8.63, 4.76], "O69": [6.79, 1.08, 0.3], "O70": [8.05, 3.19, 9.64], "O71": [8.78, 9.86, 6.69], "O72": [3.44, 1.49, 2.39], "O73": [2.33, 7.25, 7.62], "O74": [7.53, 2.31, 4.31], "O75": [1.0, 10.54, 6.13], "O76": [5.95, 4.93, 4.22], "O77": [0.12, 3.72, 0.63], "O78": [2.59, 4.58, 6.71], "O79": [10.08, 1.5, 10.01], "O80": [9.78, 1.59, 7.48], "O81": [2.48, 4.45, 4.0], "O82": [8.9, 7.62, 2.83], "O83": [6.11, 8.03, 4.27], "O84": [0.55, 2.24, 2.78], "O85": [1.88, 9.37, 0.04], "O86": [9.94, 5.39, 8.88], "O87": [7.17, 5.76, 8.25], "O88": [0.75, 9.53, 8.53], "O89": [5.77, 2.88, 2.13], "O90": [6.55, 10.82, 5.9], "Zr91": [4.49, 7.41, 8.03], "Zr92": [1.76, 7.99, 9.61], "Zr93": [8.18, 0.37, 4.97], "Zr94": [7.35, 2.85, 0.66], "Zr95": [2.52, 10.81, 1.46], "Zr96": [4.41, 5.19, -0.19], "Zr97": [9.41, 3.4, 3.21], "Zr98": [10.46, 10.26, 10.58], "Zr99": [5.48, 1.82, 6.74], "Zr100": [9.79, 6.57, 4.32], "Zr101": [1.53, 4.06, 2.33], "Zr102": [7.21, 5.27, 6.0], "Zr103": [2.76, 5.99, 5.14], "Zr104": [10.26, 9.55, 2.82], "Zr105": [10.56, 6.12, 10.76], "Zr106": [4.77, 8.91, 11.19], "Zr107": [3.39, 1.39, 9.45], "Zr108": [0.95, 8.51, 6.37], "Zr109": [7.04, 10.16, 8.16], "La110": [0.79, 5.48, 7.75]}}, "gap_in_hse06_ev": 5.17, "gap_in_r2scan_ev": 4.0, "levels": [{"charges": "0/−1", "above_valence_edge_in_hse06_ev": 0.94, "below_conduction_edge_in_hse06_ev": 4.23, "above_valence_edge_in_r2scan_ev": 0.32, "notes_on_hse06": ["Here a carrier lies mainly on the film's atoms beyond the defect's first neighbours at charge 0, in a trap that the film has anyway or that the defect made."]}], "states_in_hse06": [{"charge": "0", "unpaired_electrons": 1, "carriers": "some trapped elsewhere in the film", "lowest_of_the_charges_tried_at_fermi_levels": "below 0.94 eV", "formation_energy_in_r2scan_ev": 2.85, "bonds_of_the_added_La": "O at 2.27, O at 2.30, O at 2.36, O at 2.38, O at 2.47, O at 2.50, O at 2.60 Å", "atoms_with_most_spin": [{"atom": "O63", "spin": 0.54, "from_the_added_atom_angstrom": 5.8, "bonds": "Al at 1.84, Zr at 2.18 Å"}, {"atom": "O44", "spin": 0.42, "from_the_added_atom_angstrom": 4.8, "bonds": "Al at 1.84, Zr at 2.21, Zr at 2.21 Å"}], "other_minima": [{"uncorrected_energy_over_this_in_hse06_ev": 0.84, "unpaired_electrons": 1}], "unpaired_electrons_tried_in_either_method": [1], "starts": {"HSE06": 3, "r²SCAN": 9}, "largest_force_ev_per_angstrom": 0.032, "relaxed_positions_of_atoms_that_moved_over_0.15_angstrom": {"Al10": [3.52, 1.21, 4.16], "Al13": [3.21, 9.28, 3.9], "Al19": [2.27, 2.59, 6.74], "O21": [9.99, 2.3, 5.01], "O24": [0.35, 10.56, 1.62], "O26": [4.96, 0.5, 8.11], "O29": [8.68, 4.04, 7.09], "O30": [3.79, 6.55, 3.26], "O32": [0.88, 6.17, 5.47], "O33": [2.1, 10.6, 3.61], "O36": [3.31, 4.15, 1.21], "O38": [4.43, 10.3, 4.64], "O41": [4.02, 5.37, 8.72], "O42": [3.65, 7.0, 0.48], "O51": [2.69, 8.11, 5.06], "O53": [1.46, 6.02, 9.92], "O54": [1.64, 1.73, 0.54], "O57": [10.65, 7.82, 7.41], "O59": [1.98, 1.21, 8.1], "O60": [0.65, 3.2, 7.07], "O63": [1.08, 7.89, 2.64], "O73": [2.39, 7.45, 7.62], "O77": [-0.02, 3.78, 0.77], "O78": [2.76, 4.4, 6.45], "O80": [9.85, 1.57, 7.62], "O81": [2.51, 4.34, 3.87], "O84": [0.46, 2.18, 2.96], "O86": [9.89, 5.36, 9.13], "O88": [0.65, 9.66, 8.77], "Zr101": [1.5, 3.89, 2.28], "Zr103": [2.82, 5.87, 5.0], "Zr104": [10.13, 9.49, 2.77], "Zr107": [3.6, 1.26, 9.35], "Zr108": [1.02, 8.43, 6.21], "La110": [0.88, 5.34, 7.8]}}, {"charge": "−1", "unpaired_electrons": 0, "lowest_of_the_charges_tried_at_fermi_levels": "above 0.94 eV", "formation_energy_in_r2scan_ev": 3.17, "correction_included_in_hse06_ev": 0.02, "bonds_of_the_added_La": "O at 2.26, O at 2.30, O at 2.35, O at 2.37, O at 2.47, O at 2.49, O at 2.58 Å", "unpaired_electrons_tried_in_either_method": [0], "starts": {"HSE06": 1, "r²SCAN": 7}, "largest_force_ev_per_angstrom": 0.033, "relaxed_positions_of_atoms_that_moved_over_0.15_angstrom": {"Al19": [2.24, 2.62, 6.75], "O21": [10.08, 2.43, 4.95], "O32": [0.84, 6.19, 5.48], "O42": [3.63, 6.99, 0.5], "O53": [1.46, 6.01, 9.91], "O57": [10.61, 7.83, 7.44], "O59": [1.94, 1.23, 8.07], "O60": [0.62, 3.2, 7.11], "O73": [2.37, 7.4, 7.64], "O78": [2.72, 4.43, 6.49], "O86": [9.85, 5.37, 9.14], "O88": [0.68, 9.66, 8.72]}}]}